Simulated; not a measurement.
{"formula": "CaTiIr2", "space_group": "P4/mmm", "property": "optical response and colour of a metal", "method": {"name": "r²SCAN", "program": "dft", "known_error": "In our tests on 21 metals, its reflectance near 633 nm missed the measured one by 4 percentage points in the median, but by 19 to 28 in copper, TiN and AuAl₂, and in an earlier test by 38 in VN."}, "notes": ["The spectrum is that of independent particles, without local fields or spin–orbit coupling. The free electrons' damping isn't calculated, but taken as 0.1 eV. The transitions between bands are smeared by 0.1 eV, and their lifetimes, which would smooth peaks and dips, are left out.", "A reflectance is a flat surface's at normal incidence, and the colour is that of its mirror reflection in daylight. They and ε are means over polarisations. The film is free-standing and has that mean ε, and the sunlight is AM1.5G. The sphere is far smaller than the wavelength, and a value for a range is a mean over photon energy. The dip is the lowest clear local minimum from 390 to 750 nm, and its place is only rough.", "The lowest plasmon is taken as the first energy at which ε₁ rises through zero with an ε₂ under 2, or under 5 if that zero is sharp. The strongest peak of energy loss can lie far higher. Over 8 eV ε₁ often grazes zero, so the plasmon can be many eV wide, and another zero could have counted. Its energy hasn't been tested against measurement."], "structure": {"cell": {"a": 3.079, "c": 7.202}, "sites": [["Ca", "1a", 0, 0, 0], ["Ti", "1b", 0, 0, 0.5], ["Ir", "2h", 0.5, 0.5, 0.2944]], "relaxed_in": "r²SCAN", "starting_structure": "a calculated one from the Alexandria database"}, "values": {"unscreened_plasma_energy_of_free_electrons_eV": 5.41, "least_unscreened_plasma_energy_over_polarisations_eV": 5.14, "polarisation_of_plasmon_and_onset": "along c", "lowest_plasmon_eV": 11.29, "interband_onset_eV": null, "reflectance_percent": {"450 nm": 55, "550 nm": 49, "633 nm": 46, "650 nm": 46}, "permittivity_at_633_nm": {"ε1": 5.1, "ε2": 16}, "dip_in_reflectance": {"wavelength_nm": 630, "reflectance_percent": 46}, "interband_ε2": {"0.5 eV": 29, "0.75 eV": 21, "1 eV": 20, "1.25 eV": 21, "1.5 eV": 28, "2 eV": 16, "3 eV": 17, "5 eV": 11}, "colour_CIELAB": {"L*": 75, "a*": 0, "b*": -6, "C*": 6}, "sunlight_absorbed_by_an_opaque_piece_percent": 43, "daylight_through_a_10_nm_film_percent": 23, "width_of_hyperbolic_range_eV": 0.0, "absorption_of_a_small_sphere_in_water_um2_per_um3": {"400 to 700 nm": 12, "700 to 1350 nm": 6.0}, "mean_interband_ε2_from_800_to_2500_nm": 22}, "ground_state": {"method": "r²SCAN", "program": "dft", "energy_above_hull_meV_per_atom": 33, "magnetic_order": "none"}, "notes_on_the_results": {"notes": ["The free electrons' plasma energy is 5.41 eV (5.1 across c and 5.9 along c). The plasmon is given for light polarised along c, where the crystal conducts best. That polarisation's ε₁ first rises through zero at 1.77 eV, but with an ε₂ of 11 that is too damped to count as a plasmon. The lowest zero that is sharp, or has little loss, is the plasmon at 11.29 eV.", "Up to 8 eV, the mean ε₂ of the transitions between bands has local peaks of 28 at 1.5 eV and 24 at 2.6 eV. For light polarised along c, the ε₂ of the transitions between bands is already over 1 at 0.3 eV, the lowest energy that is looked at, so no onset is given. A clear window, in which it stays under 1 just above the plasmon, is looked for only where the plasmon lies under 5 eV.", "At 633 nm, depending on the polarisation, it reflects 49% across c and 40% along c, a contrast of 9 points.", "Between 0.5 and 5 eV, a small sphere of it in water absorbs with its most prominent peak at 1.80 eV, where its cross-section for each volume is 11 μm² per μm³ and ε is 0.78 + 11i for the polarisation that absorbs most. By 5 eV that cross-section has risen further, to 45. The sphere's plasmon needs ε₁ near −3.5 and a small ε₂.", "From 2.81 eV to 3.99 eV, ε₁ is negative for one polarisation and positive for another, and that is the widest of several such stretches. But to count as hyperbolic it has to be larger in size than ε₂ in both, and no such range is 0.05 eV wide. Within that stretch it comes nearest at 3.05 eV, where ε is −2.1 + 18i across c and 1.6 + 13i along c."]}, "run_times": {"this_property": ["r²SCAN single point with independent-particle optics (4 atoms, 800 k-points, 400-point k-mesh for the optics, 70 bands, k·p interpolation between the k-points): 40 s on 4 vCPUs (AMD EPYC)."]}}